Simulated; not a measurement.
{"material": "amorphous Si₀.₆Zn₀.₄O₁.₆ on monolayer WSe₂", "family": "amorphous insulators on monolayer channels", "design": {"channel": "WSe2", "host": "Si", "guest": "Zn", "share": 0.4, "nitrogen": 0}, "what": "one cell of amorphous Si₀.₆Zn₀.₄O₁.₆", "formula": "Zn19O75Si28", "method": "Quenched from the melt with the learned potential PET-MAD, which also gave the vibrations, and relaxed with its cell in r²SCAN (our DFT code). The gap with vibrations is from one snapshot, so its difference from the gap at rest is noisy. A gap is at Γ. It passes over one filled level for every 20 anions, and up to as many empty ones that are spread over fewer than ten atoms. The optical permittivity is from r²SCAN in VASP.", "check_against_measurements": {"summary": "This method failed its check, against 20 barriers for holes by photoemission on MoS₂ and WS₂ of one or more layers. A change of insulator was 1.31 eV off (root mean square), where 0.5 was allowed and predicting no change gives 1.28. The values were 1.0 eV off, and the worst, one each of TiO₂ and ZnO, 2.5 eV. Three changes of channel on silica were 0.95 eV off, against 0.57. Six conduction edges by internal photoemission were from 0.4 eV too low to 1.4 eV too high. These figures are from before hydrogen was tethered to the anions in the melt. The channel's gap, which the barrier for electrons subtracts, is unchecked, as are the density, the permittivity and the bonds.", "properties": {}}, "caveats": ["By our own rule, a cell is partly crystallised if its cations' strongest Bragg peak is over half a perfect crystal's. Glassy ones have 0.15 to 0.4 of it, and some lie between.", "The hybrid's gaps of these glasses can miss those of real films by about 2 eV either way. Silica's is 9.9 eV against a measured 8.9 (Afanas'ev and Stesmans, 2000)."], "quench_ps": 14.1, "partly_crystallised": false, "density_g_cm3": 3.029, "optical_permittivity_zz": 2.447, "gap_ev": {"r2scan": 3.628, "hse06": 4.903, "dielectric_dependent_pbe0": 7.322, "dielectric_dependent_pbe0_with_vibrations": 7.096}, "cations": {"Si": {"anions_around": 4.0, "median_bond_angstrom": 1.621}, "Zn": {"anions_around": 4.053, "median_bond_angstrom": 1.999}}, "largest_force_left_ev_angstrom": 0.044, "structure_from_learned_potential": {"lattice_angstrom": [[12.118, 0.0, 0.0], [0.0, 12.118, 0.0], [0.0, 0.0, 12.118]], "sites_fractional": [["O", 0.8869, 0.9375, 0.087], ["O", 0.5599, 0.568, 0.2985], ["O", 0.2603, 0.5304, 0.0839], ["O", 0.654, 0.6557, 0.8245], ["Si", 0.6055, 0.7792, 0.8619], ["O", 0.1797, 0.8499, 0.4975], ["O", 0.6349, 0.1948, 0.8133], ["Si", 0.3312, 0.5472, 0.5439], ["Si", 0.9657, 0.0506, 0.4673], ["Zn", 0.275, 0.7543, 0.3865], ["O", 0.7226, 0.2462, 0.6173], ["O", 0.2216, 0.2597, 0.5625], ["O", 0.8129, 0.6003, 0.4072], ["Si", 0.7997, 0.9345, 0.6279], ["O", 0.0896, 0.6078, 0.9779], ["Si", 0.2919, 0.0178, 0.7642], ["O", 0.0482, 0.9835, 0.3866], ["Zn", 0.47, 0.9238, 0.6707], ["O", 0.3488, 0.3061, 0.7762], ["Si", 0.7332, 0.1688, 0.7254], ["O", 0.9749, 0.3342, 0.2232], ["O", 0.8248, 0.8306, 0.7074], ["O", 0.2916, 0.7128, 0.9795], ["Si", 0.6135, 0.5255, 0.8293], ["O", 0.6343, 0.6321, 0.5523], ["O", 0.9958, 0.4807, 0.3883], ["Si", 0.4077, 0.7589, 0.0338], ["O", 0.1201, 0.4717, 0.7085], ["O", 0.7131, 0.1107, 0.2374], ["O", 0.2553, 0.5225, 0.8716], ["Si", 0.2223, 0.5986, 0.9777], ["Zn", 0.2816, 0.0094, 0.0417], ["O", 0.7404, 0.0393, 0.6879], ["O", 0.4935, 0.056, 0.2765], ["Si", 0.8187, 0.4258, 0.9553], ["Zn", 0.0196, 0.8587, 0.0279], ["O", 0.9392, 0.7469, 0.9467], ["O", 0.9351, 0.3786, 0.699], ["Si", 0.2347, 0.5595, 0.2121], ["O", 0.1304, 0.3069, 0.3776], ["Zn", 0.4902, 0.8817, 0.2593], ["O", 0.3744, 0.8708, 0.1002], ["O", 0.2325, 0.0386, 0.884], ["O", 0.2074, 0.0876, 0.6821], ["Zn", 0.467, 0.2022, 0.8123], ["O", 0.7131, 0.8667, 0.549], ["Zn", 0.9187, 0.2703, 0.1002], ["O", 0.0428, 0.1327, 0.5421], ["Si", 0.0541, 0.3946, 0.306], ["O", 0.9547, 0.5784, 0.8011], ["Si", 0.7267, 0.3239, 0.5084], ["Si", 0.177, 0.9506, 0.4119], ["O", 0.249, 0.9119, 0.3083], ["O", 0.5098, 0.5145, 0.907], ["O", 0.4589, 0.3019, 0.1916], ["O", 0.9465, 0.5587, 0.5827], ["Si", 0.2163, 0.5611, 0.7462], ["Si", 0.9864, 0.502, 0.695], ["O", 0.7648, 0.0743, 0.9879], ["O", 0.3089, 0.8944, 0.7162], ["O", 0.6255, 0.4097, 0.5065], ["O", 0.4968, 0.7795, 0.9379], ["O", 0.9279, 0.3597, 0.9077], ["O", 0.2502, 0.4602, 0.482], ["Si", 0.2414, 0.3324, 0.4467], ["Zn", 0.2284, 0.7834, 0.6325], ["O", 0.4606, 0.2781, 0.963], ["O", 0.578, 0.8296, 0.7419], ["O", 0.7732, 0.332, 0.0407], ["Zn", 0.6717, 0.6628, 0.3882], ["Zn", 0.3877, 0.1741, 0.2866], ["O", 0.5825, 0.4867, 0.7036], ["Si", 0.4578, 0.6376, 0.2502], ["Si", 0.8913, 0.5139, 0.4639], ["Si", 0.9469, 0.2881, 0.7958], ["O", 0.9765, 0.1448, 0.0233], ["O", 0.15, 0.4682, 0.2478], ["O", 0.8758, 0.5408, 0.9985], ["O", 0.7057, 0.2454, 0.4026], ["O", 0.875, 0.1125, 0.3923], ["O", 0.2975, 0.6716, 0.5195], ["O", 0.5024, 0.925, 0.519], ["Si", 0.1751, 0.1323, 0.5611], ["Zn", 0.081, 0.0927, 0.8887], ["O", 0.6061, 0.9379, 0.1497], ["Si", 0.619, 0.9112, 0.4608], ["Zn", 0.4009, 0.4126, 0.8763], ["O", 0.456, 0.5151, 0.513], ["O", 0.6232, 0.8228, 0.3606], ["O", 0.5666, 0.1478, 0.0851], ["Zn", 0.6877, 0.7383, 0.655], ["O", 0.0688, 0.232, 0.7999], ["O", 0.4197, 0.7489, 0.3122], ["O", 0.3242, 0.5283, 0.6762], ["O", 0.3541, 0.2969, 0.3832], ["O", 0.9045, 0.973, 0.5568], ["O", 0.4616, 0.6694, 0.1193], ["O", 0.8519, 0.1958, 0.7841], ["O", 0.2028, 0.6858, 0.2395], ["Si", 0.596, 0.0648, 0.1892], ["Si", 0.5765, 0.5142, 0.5731], ["Si", 0.893, 0.0423, 0.0003], ["Zn", 0.2027, 0.2964, 0.7393], ["O", 0.4193, 0.0605, 0.7615], ["O", 0.837, 0.394, 0.4965], ["O", 0.1735, 0.6831, 0.7396], ["O", 0.6752, 0.031, 0.4324], ["O", 0.7081, 0.8378, 0.9237], ["O", 0.954, 0.9834, 0.8916], ["O", 0.3463, 0.1413, 0.1095], ["Si", 0.9644, 0.6173, 0.9296], ["Si", 0.4496, 0.2244, 0.0827], ["O", 0.1486, 0.9233, 0.0721], ["O", 0.3579, 0.5422, 0.2708], ["Si", 0.7439, 0.1232, 0.3675], ["Zn", 0.6819, 0.2097, 0.9722], ["Zn", 0.2198, 0.8314, 0.1734], ["Zn", 0.4602, 0.4142, 0.3048], ["Zn", 0.8581, 0.8491, 0.8561], ["Zn", 0.7282, 0.9149, 0.0592], ["O", 0.7227, 0.4538, 0.8667], ["O", 0.234, 0.0646, 0.4625]]}, "structure_after_r2scan": {"lattice_angstrom": [[11.949, -0.087, -0.135], [-0.087, 11.967, -0.171], [-0.135, -0.171, 12.382]], "sites_fractional": [["O", 0.8997, 0.947, 0.0862], ["O", 0.5551, 0.5617, 0.3043], ["O", 0.2511, 0.5205, 0.0769], ["O", 0.6599, 0.6605, 0.8297], ["Si", 0.6069, 0.7839, 0.8659], ["O", 0.1626, 0.8408, 0.4939], ["O", 0.6374, 0.1968, 0.813], ["Si", 0.3294, 0.5488, 0.5433], ["Si", 0.9619, 0.0534, 0.4711], ["Zn", 0.2668, 0.747, 0.3838], ["O", 0.726, 0.2469, 0.6211], ["O", 0.229, 0.2601, 0.5572], ["O", 0.8105, 0.5946, 0.4114], ["Si", 0.7983, 0.9349, 0.6264], ["O", 0.0899, 0.6128, 0.9705], ["Si", 0.2916, 0.019, 0.7628], ["O", 0.0395, 0.9846, 0.3884], ["Zn", 0.4679, 0.922, 0.6693], ["O", 0.3537, 0.3091, 0.7771], ["Si", 0.734, 0.1699, 0.7258], ["O", 0.9579, 0.3283, 0.2335], ["O", 0.8262, 0.8335, 0.7057], ["O", 0.2978, 0.7091, 0.9867], ["Si", 0.6149, 0.5297, 0.8306], ["O", 0.6353, 0.634, 0.5576], ["O", 0.0002, 0.4816, 0.3915], ["Si", 0.4171, 0.7543, 0.0412], ["O", 0.1201, 0.4705, 0.7084], ["O", 0.7126, 0.1134, 0.2424], ["O", 0.2585, 0.5261, 0.8673], ["Si", 0.2228, 0.5963, 0.9757], ["Zn", 0.2831, 0.0087, 0.037], ["O", 0.7361, 0.0389, 0.6859], ["O", 0.492, 0.052, 0.2682], ["Si", 0.8193, 0.4302, 0.9508], ["Zn", 0.025, 0.8618, 0.0221], ["O", 0.9389, 0.7544, 0.938], ["O", 0.9305, 0.3776, 0.699], ["Si", 0.2274, 0.5503, 0.2037], ["O", 0.1283, 0.302, 0.3745], ["Zn", 0.4909, 0.8755, 0.255], ["O", 0.3846, 0.8665, 0.1104], ["O", 0.2337, 0.0385, 0.8806], ["O", 0.2116, 0.0971, 0.6841], ["Zn", 0.4704, 0.2043, 0.812], ["O", 0.709, 0.8639, 0.5491], ["Zn", 0.9162, 0.2763, 0.0997], ["O", 0.0441, 0.1361, 0.5454], ["Si", 0.0491, 0.3902, 0.3077], ["O", 0.9518, 0.5806, 0.797], ["Si", 0.7263, 0.3216, 0.5139], ["Si", 0.1672, 0.9437, 0.4144], ["O", 0.2385, 0.9034, 0.3131], ["O", 0.515, 0.5196, 0.9112], ["O", 0.4668, 0.3002, 0.1919], ["O", 0.9479, 0.5572, 0.5833], ["Si", 0.2179, 0.5646, 0.7449], ["Si", 0.9852, 0.5019, 0.6939], ["O", 0.7732, 0.0836, 0.9946], ["O", 0.3024, 0.8959, 0.7083], ["O", 0.6279, 0.4106, 0.5182], ["O", 0.5036, 0.7778, 0.9468], ["O", 0.9305, 0.3661, 0.9054], ["O", 0.2481, 0.4597, 0.4781], ["Si", 0.2422, 0.3293, 0.4429], ["Zn", 0.2176, 0.7818, 0.6255], ["O", 0.4664, 0.2778, 0.9662], ["O", 0.5714, 0.8284, 0.7482], ["O", 0.7744, 0.3392, 0.0355], ["Zn", 0.669, 0.6591, 0.3952], ["Zn", 0.3892, 0.1735, 0.2786], ["O", 0.5754, 0.4941, 0.7073], ["Si", 0.4542, 0.631, 0.2504], ["Si", 0.8932, 0.5102, 0.4649], ["Si", 0.9487, 0.292, 0.7958], ["O", 0.9889, 0.1565, 0.0228], ["O", 0.1414, 0.4579, 0.239], ["O", 0.8748, 0.5496, 0.9927], ["O", 0.6909, 0.2419, 0.4112], ["O", 0.869, 0.1183, 0.4026], ["O", 0.2971, 0.6736, 0.5174], ["O", 0.4978, 0.9207, 0.5211], ["Si", 0.1786, 0.1323, 0.5625], ["Zn", 0.0853, 0.1031, 0.8856], ["O", 0.6158, 0.9327, 0.1508], ["Si", 0.6134, 0.9063, 0.4618], ["Zn", 0.4052, 0.4134, 0.8821], ["O", 0.4549, 0.5143, 0.5149], ["O", 0.6174, 0.8159, 0.3623], ["O", 0.5689, 0.1422, 0.0839], ["Zn", 0.6843, 0.7415, 0.6622], ["O", 0.0731, 0.2394, 0.8001], ["O", 0.4125, 0.7434, 0.3096], ["O", 0.3234, 0.5327, 0.6728], ["O", 0.3544, 0.2949, 0.3781], ["O", 0.9029, 0.9749, 0.558], ["O", 0.4693, 0.6626, 0.1235], ["O", 0.8554, 0.1938, 0.7856], ["O", 0.1969, 0.6783, 0.2318], ["Si", 0.5976, 0.0614, 0.1871], ["Si", 0.575, 0.5161, 0.5792], ["Si", 0.9031, 0.0513, 0.0024], ["Zn", 0.2061, 0.3005, 0.7348], ["O", 0.4224, 0.0586, 0.7641], ["O", 0.8408, 0.3868, 0.4933], ["O", 0.1721, 0.6862, 0.7374], ["O", 0.6695, 0.0254, 0.4292], ["O", 0.7111, 0.852, 0.9219], ["O", 0.9589, 0.9907, 0.8934], ["O", 0.3465, 0.142, 0.1048], ["Si", 0.9629, 0.6233, 0.9228], ["Si", 0.4544, 0.2233, 0.0822], ["O", 0.1595, 0.9165, 0.0702], ["O", 0.3528, 0.5331, 0.261], ["Si", 0.7369, 0.1225, 0.3716], ["Zn", 0.681, 0.211, 0.9706], ["Zn", 0.2261, 0.8269, 0.1745], ["Zn", 0.4642, 0.4118, 0.308], ["Zn", 0.8582, 0.8603, 0.8519], ["Zn", 0.7387, 0.9206, 0.0615], ["O", 0.7234, 0.4529, 0.86], ["O", 0.2326, 0.0548, 0.4701]]}, "run_times": ["r²SCAN and HSE06 on the channel in our DFT code, 2 runs (3 to 12 atoms): 24 to 45 s each on 16 vCPUs (AMD EPYC, Intel Xeon).", "melt, quench and vibrations of the glass with PET-MAD, 6 runs (122 atoms): 2,697 to 2,878 s each on 4 vCPUs (AMD EPYC).", "r²SCAN relaxation of the glass in our DFT code, 6 runs (122 atoms): 126 to 571 s each on 16 vCPUs (AMD EPYC).", "levels of the glass in our DFT code, once with HSE06 and twice with dielectric-dependent PBE0, 6 runs (122 atoms): 327 to 567 s each on 16 vCPUs (AMD EPYC, Intel Xeon).", "melt and quench of the film with PET-MAD, 16 runs (155 atoms): 1,751 to 3,048 s each on 4 vCPUs (AMD EPYC).", "relaxation of the sheet on the film with PET-MAD and D3, 16 runs (191 atoms): 225 to 1,065 s each on 4 vCPUs (AMD EPYC).", "r²SCAN+rVV10 relaxation of the stack in our DFT code, 16 runs (191 atoms): 89 to 260 s each on 16 vCPUs (AMD EPYC, Intel Xeon)."]}